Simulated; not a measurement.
{"formula": "Na3Sc3SnSe8", "space_group": "R-3m", "property": "relaxed structure and formation energy", "method": {"name": "r²SCAN+rVV10", "program": "dft"}, "notes": ["A learned potential took the relaxation's first steps, and DFT finished it. No distortion of lower symmetry was looked for, except any that an order of spins or orbitals brings, so the crystal may be unstable against one.", "The values with spin–orbit coupling rest on a further run, with no atom moved. All the others leave it out.", "The hull is built from a list of measured and predicted phases of these elements, in the same method. Most of those were relaxed by a learned potential and then loosely by DFT, which in a few left the potential's cell as it was.", "In our tests the cohesive energies of 22 transition metals missed by 0.4 eV per atom on average, and a compound carries its elements' errors in proportion.", "A label such as Se1 counts that element's sites, in the structure's order.", "Our list of phases has no other structure of this formula, so none was compared.", "Its two gaps alone don't show whether spin–orbit coupling has inverted the bands.", "With spin–orbit coupling a gap in r²SCAN+rVV10 is usually too narrow, unless the bands are inverted, so it needn't be nearer the real one than the gap without."], "caution": "Some of these results are doubtful; see the notes after them.", "structure": {"cell": {"a": 7.78, "c": 20.686}, "sites": [["Na", "9d", 0.5, 0, 0.5], ["Sc", "9e", 0.5, 0, 0], ["Sn", "3a", 0, 0, 0], ["Se", "6c", 0, 0, 0.2601], ["Se", "18h", 0.1664, 0.8336, 0.5925]], "relaxed_in": "r²SCAN+rVV10", "before_relaxation": {"source": "a calculated one from the Alexandria database", "space_group": "R-3m", "cell": {"a": 7.846, "c": 21.175}, "sites": [["Na", "9d", 0.5, 0, 0.5], ["Sc", "9e", 0.5, 0, 0], ["Sn", "3a", 0, 0, 0], ["Se", "6c", 0, 0, 0.2611], ["Se", "18h", 0.1654, 0.8346, 0.5936]]}}, "values": {"formation_energy_eV_per_atom": -1.549, "energy_above_hull_meV_per_atom": 18, "cohesive_energy_eV_per_atom": 4.29, "band_gap_eV": 0.23, "gap_is_direct": true, "least_direct_gap_eV": 0.23, "density_g_per_cm3": 4.38, "volume_Å3_per_atom": 24.09, "magnetic_order": "none", "formation_energy_with_spin_orbit_eV_per_atom": -1.547, "band_gap_with_spin_orbit_eV": 0.09, "least_direct_gap_with_spin_orbit_eV": 0.09, "dimensions_of_bonding": 3, "is_polar": false, "nearest_neighbours_Å": {"Sc–Se": 2.71, "Sn–Se": 2.72, "Na–Se": 2.95}, "neighbours": {"Na": "6 Se (4 at 2.95 and 2 at 2.96 Å) [NaSe₆ octahedron, angles 82 to 98°]", "Sc": "6 Se (2 at 2.71 and 4 at 2.72 Å) [ScSe₆ octahedron]", "Sn": "6 Se at 2.72 Å [SnSe₆ octahedron]", "Se1": "3 Sc at 2.71 Å and 3 Na at 2.96 Å", "Se2": "2 Sc at 2.72 Å, 1 Sn at 2.72 Å and 2 Na at 2.95 Å"}, "shortest_distances_of_other_pairs_Å": {"Na–Na": 3.89, "Sc–Sc": 3.89, "Sc–Sn": 3.89}, "lowest_mixture_of_other_formulas": [{"formula": "NaScSe2", "space_group": "R-3m", "share_of_atoms": 0.8, "formation_energy_eV_per_atom": -1.847, "structure_is_by_analogy": true}, {"formula": "SnSe2", "space_group": "P-3m1", "share_of_atoms": 0.2, "formation_energy_eV_per_atom": -0.443, "structure_is_from": "the Materials Project"}], "energy_above_that_mixture_meV_per_atom": 18}, "notes_on_the_results": {"notes": ["With a gap as narrow as this crystal's, r²SCAN+rVV10 can put the wrong valley lowest, as it does in Ge.", "Through its 6 Se, Na shares edges with 4 Na, 4 Sc and 2 Sn, and corners with 6 Sc. Through its 6 Se, Sc shares edges with 4 Na, 4 Sc and 2 Sn, and corners with 6 Na. Through its 6 Se, Sn shares edges with 6 Na and 6 Sc.", "The formation energy is relative to bcc Na, hcp Sc (ferromagnetic in r²SCAN+rVV10, unlike the real metal; the moments lower that metal by about 40 meV per Sc atom), grey Sn and trigonal Se.", "No moments survive from a start with parallel spins.", "The band gap is direct, at Γ.", "In r²SCAN+rVV10, a gap as narrow as this crystal's is often half the real one, or less."], "on_the_method": {"known_error": "On compounds with a large volume per atom in our tests, it missed measured formation enthalpies by 0.06 eV per atom and volumes by 1.7% on average. Its competing phases and elements may have used any of our builds. Put on one zero, their energies agreed within 0.13 meV per atom in nine of ten, but about one magnetic run in fifty ended in another state."}}, "run_times": {"relaxation_and_ground_state": ["The learned potential PET-MAD, first guess at the structure, which DFT may not use (15 atoms): 7 s on 4 vCPUs (AMD EPYC).", "r²SCAN+rVV10 single point, 6 runs (15 atoms): from 12 s (50 k-points, light settings) to 20 s (50 k-points, spin-polarised, light settings) on 4 vCPUs (Intel Xeon), summing to 1.7 min.", "r²SCAN+rVV10 relaxation (15 atoms, 4×4×4 k-mesh, 5 steps): 10 s on 16 vCPUs (Intel Xeon).", "r²SCAN+rVV10 single point with band energies (15 atoms, 4×4×4 k-mesh, bands at 60 k-points): 14 s on 16 vCPUs (Intel Xeon).", "r²SCAN+rVV10 single point with band energies (15 atoms, 4×4×4 k-mesh, bands at 3 k-points): 15 s on 4 vCPUs (Intel Xeon).", "r²SCAN+rVV10+SOC single point with band energies, 2 runs (15 atoms, 50 k-points): 19 s (with a search for the band edges over many further k-points) and 30 s (bands at 7 k-points) on 16 vCPUs (Intel Xeon).", "Together these used 28 vCPU-minutes."]}}